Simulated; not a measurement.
{"formula": "CaAl4O7", "space_group": "Pmn2_1", "property": "electric field gradients and quadrupole couplings", "method": {"name": "r²SCAN", "program": "dft", "known_error": "In our tests on 74 crystals, 83 quadrupole couplings of various elements lay typically 10% from the measured ones, and within 25% four times in five, though small ones can be far off."}, "notes": ["The gradients are for atoms at rest. Vzz is the tensor's principal value of largest size. A coupling is the size of eQVzz/h, for the isotope's tabulated quadrupole moment Q (Stone, IAEA, INDC(NDS)-0833, 2021). A site's number counts its element's sites in the structure's order.", "The remaining notes are on the crystal's structure and ground state.", "The gap in r²SCAN is typically 20 to 30% too narrow, by our tests."], "structure": {"cell": {"a": 12.684, "b": 5.12, "c": 4.906}, "sites": [["Ca", "2a", 0, 0.1583, 0], ["Al", "4b", 0.1191, 0.6723, 0.3609], ["Al", "4b", 0.2487, 0.1747, 0.3476], ["O", "2a", 0, 0.7952, 0.2428], ["O", "4b", 0.1323, 0.3427, 0.2716], ["O", "4b", 0.1339, 0.7286, 0.706], ["O", "4b", 0.2233, 0.8588, 0.2026]], "relaxed_in": "r²SCAN", "starting_structure": "a calculated one from the Alexandria database"}, "values": {"sites": {"Ca": {"Vzz_1e21_V_per_m2": -1.6, "asymmetry": 0.3, "isotope": "43Ca", "quadrupole_coupling_size_MHz": 1.58, "highest_NQR_line_MHz": 0.335}, "Al1": {"Vzz_1e21_V_per_m2": 2.1, "asymmetry": 0.39, "Vzz_axis": "towards a neighbouring O", "isotope": "27Al", "quadrupole_coupling_size_MHz": 7.45, "highest_NQR_line_MHz": 2.17}, "Al2": {"Vzz_1e21_V_per_m2": -2.54, "asymmetry": 0.54, "Vzz_axis": "at 27° to its shortest bond (to O)", "isotope": "27Al", "quadrupole_coupling_size_MHz": 9.01, "highest_NQR_line_MHz": 2.57}, "O1": {"Vzz_1e21_V_per_m2": -3.3, "asymmetry": 0.55, "isotope": "17O", "quadrupole_coupling_size_MHz": 2.04, "highest_NQR_line_MHz": 0.581}, "O2": {"Vzz_1e21_V_per_m2": -2.48, "asymmetry": 0.63, "isotope": "17O", "quadrupole_coupling_size_MHz": 1.54, "highest_NQR_line_MHz": 0.433}, "O3": {"Vzz_1e21_V_per_m2": 1.91, "asymmetry": 0.74, "isotope": "17O", "quadrupole_coupling_size_MHz": 1.18, "highest_NQR_line_MHz": 0.327}, "O4": {"Vzz_1e21_V_per_m2": -4.05, "asymmetry": 0.26, "isotope": "17O", "quadrupole_coupling_size_MHz": 2.51, "highest_NQR_line_MHz": 0.742}}}, "ground_state": {"method": "r²SCAN", "program": "dft", "energy_above_hull_meV_per_atom": 113, "magnetic_order": "none"}, "notes_on_the_results": {"notes": ["By Löwdin's projections, Al1's p orbital along the axis of Vzz holds 0.39 electrons, and the two across it 0.40 each on average; Al2's p orbital along the axis of Vzz holds 0.42 electrons, and the two across it 0.39 each on average. These counts move charge from anions to cations, so they compare only between sites with like neighbours, and to about 0.03 electron. In our tests an imbalance of under 0.2 electron followed the gradient poorly.", "The remaining notes are on the crystal's structure and ground state.", "Another structure of this formula, a measured one (COD 3500014) in space group C2/c, lies 110 meV per atom below the crystal."]}, "run_times": {"this_property": ["r²SCAN single point with electric field gradients (24 atoms, 120 k-points): 27 s on 4 vCPUs (AMD EPYC).", "r²SCAN single point (24 atoms, 120 k-points): 47 s on 4 vCPUs (AMD EPYC).", "Together these used 4.9 vCPU-minutes."]}}